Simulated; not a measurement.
{"material": "amorphous SiO₂/largely crystalline HfO₂ with an oxide layer of 75% Sn and 25% Mo", "family": "dipole layers between amorphous silica and largely crystalline hafnia", "design": {"dopant": "Sn", "codopant": "Mo", "share": 25}, "added_cations_1e14_per_cm2": {"Mo": 1.81, "Sn": 5.44}, "method": "Learned potentials made this structure. NEP89 quenched the two films, and PET-MAD relaxed them, and then, with every mass set to 25 u, melted the middle of the stack at 5000 K, held it at 3200 K for 4.5 ps, cooled it to 1400 K in 9 ps and then to 100 K, and relaxed it. r²SCAN at 500 eV (PAW, Γ point, dipole correction) then relaxed it for up to 12 steps, towards 0.12 eV/Å. Atoms tagged 0 stayed where the potentials put them, and those tagged 2 moved as one body. The undoped stacks' and crystalline oxides' values were calculated beforehand in the DFT code, with the same PAW files. A threshold shift is the vacuum step of a blank, which is the same stack with a layer of HfO₂, less this stack's.", "check_against_measurements": "This method missed its check: for six elements, differences between mean shifts were 0.32 V off, where 0.25 was allowed and predicting no change gives 0.44. That supports a large change's direction, and not its size. The other quantities are unchecked. No measured shift was compared for Mo. No measured shift was compared for Sn.", "limits": "There is no silicon channel, gate metal or fixed charge, and the layer was put at the interface by hand. The potentials have no explicit long-range electrostatics. PET-MAD's energies favour large dipoles more than r²SCAN's do, so it probably exaggerates differences between layers. The slab's free faces can set its gap. The melt's height is fixed by an assumed volume for each oxide, which the added thickness mostly repeats.", "note": "This is one small glass. Its step scatters from glass to glass by 0.6 to 1.2 V, depending on the layer, so only the mean of many is a prediction. A state's shares are as the DFT code divides it among the atoms, and another division would give other shares.", "zero_of_the_shifts": "The blank only adds HfO₂ to HfO₂, which should shift nothing, yet its vacuum step lies 0.26 ± 0.05 V from that of the stack with no layer, for an unknown cause. So the zero of these shifts is unsure by about that much, and those from the blank were mostly more negative than the measured ones. This layer's mean shift is negative from the blank and positive from the stack with no layer, so the calculation doesn't show which way it moves a threshold.", "threshold_shift_of_all_cells_V": {"mean": -0.128, "standard_error": 0.074, "cells": 120, "mean_from_the_stack_with_no_layer": 0.146}, "r2SCAN": {"vacuum_step_hafnia_less_silica_eV": -1.713, "slab_gap_eV": 2.599, "highest_filled_state_shares": {"O": 0.95, "Si": 0.0, "Hf": 0.05, "Mo": 0.0, "Sn": 0.0}, "lowest_empty_state_shares": {"O": 0.4, "Si": 0.0, "Hf": 0.02, "Mo": 0.53, "Sn": 0.04}, "threshold_shift_V": 0.188, "largest_force_left_eV_per_angstrom": 0.494, "dopants": {"Mo": {"effective_coordination_number": 4.03, "oxygen_bond_angstrom": 1.807, "share_of_its_oxygens_on_Si": 0.22, "share_of_its_oxygens_on_Hf": 0.44}, "Sn": {"effective_coordination_number": 5.06, "oxygen_bond_angstrom": 2.024, "share_of_its_oxygens_on_Si": 0.19, "share_of_its_oxygens_on_Hf": 0.73}}, "Si_O_Si_bridges": 44, "oxygens_on_one_Si": 8, "O_O_bonds": 0}, "structure_from_the_learned_potentials": {"cell_angstrom": [10.5, 10.5, 30.0], "elements": "O Si Si O O O Si O O O O Si O Si Si O Si Si O O O Si Si O O O O O O O O O Si O O O Si Si O O O Si O O O O Si O Si O Si O O O O Si O O Si Si O O Si Si O O Si O Si O O O Hf O O Hf O O Hf O O O Hf Hf Hf O O Hf O O Hf O O Hf O O O Hf O O O O O O Hf Hf O O O O O O O O O O O Hf Hf O O O O O O Hf Hf O O Hf O O Hf Hf Hf O O O O Hf O Hf Hf Hf O O Mo O O O O O O O Sn O O Sn Sn O O O Sn Sn O O O Mo Sn O", "tags": "11011110011110101111101110110111100101000000001100000110011111001001000012212211222112212211122211111112211121121222122111212212221122222111122111111111111111111111111111", "positions_angstrom": [[1.692, 2.7, 9.659], [1.79, 8.021, 9.512], [0.545, 3.571, 8.973], [0.868, 2.496, 12.117], [10.154, 4.304, 10.153], [8.486, 2.809, 11.831], [4.962, 2.596, 11.815], [4.433, 6.752, 5.386], [5.133, 9.379, 5.882], [8.996, 9.326, 10.782], [4.858, 5.476, 9.631], [8.706, 5.001, 10.501], [9.494, 1.301, 13.419], [8.955, 9.348, 7.022], [4.847, 10.443, 13.608], [5.259, 4.156, 5.442], [10.247, 8.738, 11.637], [9.752, 8.01, 14.371], [0.604, 9.866, 12.435], [5.37, 2.062, 10.308], [8.285, 5.238, 12.057], [8.358, 6.497, 8.276], [3.588, 9.966, 11.173], [6.046, 3.678, 12.351], [3.447, 3.202, 11.672], [4.256, 7.725, 7.823], [8.821, 6.474, 9.811], [7.485, 6.546, 17.02], [6.817, 6.023, 8.2], [4.895, 1.447, 12.975], [9.771, 7.7, 12.803], [8.826, 9.291, 14.72], [5.815, 0.641, 9.598], [9.848, 2.943, 7.998], [9.446, 10.3, 8.236], [4.618, 10.466, 15.236], [4.066, 5.213, 5.82], [2.178, 2.32, 11.152], [5.896, 3.523, 7.852], [5.955, 1.586, 5.926], [10.474, 4.151, 5.709], [6.244, 3.152, 6.306], [1.408, 8.662, 8.059], [2.59, 8.597, 5.818], [10.284, 9.016, 6.097], [8.441, 7.936, 7.596], [7.626, 3.881, 12.698], [9.87, 1.184, 10.501], [6.064, 0.06, 6.54], [7.864, 3.404, 6.12], [1.165, 8.214, 6.526], [2.559, 4.74, 5.372], [1.379, 4.453, 7.875], [7.411, 0.582, 9.68], [2.726, 0.814, 11.044], [1.242, 4.994, 6.324], [0.971, 6.608, 6.355], [2.452, 6.554, 9.328], [9.832, 1.928, 11.952], [8.931, 0.088, 9.76], [5.087, 10.07, 10.56], [7.385, 4.246, 9.853], [9.262, 3.897, 6.784], [3.867, 6.323, 8.613], [2.904, 8.864, 10.273], [5.434, 0.229, 8.04], [4.122, 8.143, 6.225], [0.578, 7.897, 10.543], [6.134, 4.733, 8.913], [9.126, 5.378, 7.426], [7.634, 10.082, 6.383], [3.843, 5.244, 7.419], [2.3, 8.124, 20.73], [5.518, 7.618, 22.811], [5.516, 10.341, 22.618], [4.422, 9.613, 17.086], [9.017, 7.617, 22.81], [7.269, 5.131, 24.572], [9.073, 5.578, 20.384], [4.641, 0.36, 18.68], [9.02, 10.34, 22.618], [0.267, 2.69, 24.622], [9.017, 3.838, 24.199], [8.797, 2.382, 20.118], [5.418, 4.029, 17.323], [3.766, 5.132, 24.573], [9.015, 2.366, 22.81], [1.767, 4.552, 20.609], [3.766, 7.94, 24.625], [7.267, 2.69, 24.628], [9.33, 9.314, 20.064], [10.388, 3.623, 20.674], [7.222, 4.005, 16.591], [9.019, 9.087, 24.201], [0.268, 7.939, 24.624], [0.268, 10.382, 24.575], [3.75, 9.602, 12.753], [1.197, 8.659, 17.035], [10.204, 9.569, 18.172], [3.679, 3.804, 20.593], [7.291, 1.192, 20.924], [3.996, 9.038, 20.805], [1.269, 6.556, 16.68], [0.266, 5.132, 24.573], [2.018, 3.837, 24.199], [6.766, 7.386, 18.83], [6.398, 9.093, 16.877], [7.591, 3.961, 20.489], [7.267, 10.38, 24.575], [4.072, 1.182, 21.063], [4.151, 5.307, 16.604], [9.019, 5.091, 22.615], [2.046, 0.002, 17.254], [2.018, 10.34, 22.618], [5.518, 5.092, 22.617], [5.518, 2.366, 22.812], [4.792, 7.889, 18.35], [5.518, 3.838, 24.2], [7.267, 6.502, 23.099], [10.182, 1.045, 16.032], [2.071, 5.059, 18.658], [0.458, 6.192, 20.98], [2.018, 2.366, 22.81], [1.785, 2.165, 19.184], [3.767, 2.69, 24.626], [3.767, 1.251, 23.101], [5.675, 4.595, 20.544], [7.268, 7.939, 24.627], [2.016, 5.091, 22.616], [2.018, 9.087, 24.2], [9.5, 4.97, 18.588], [3.332, 6.368, 20.955], [0.266, 6.502, 23.098], [5.518, 9.088, 24.201], [0.266, 1.251, 23.1], [2.017, 7.618, 22.808], [3.767, 10.381, 24.576], [5.48, 2.998, 19.042], [2.108, 1.159, 14.566], [0.432, 1.058, 18.105], [7.014, 6.369, 20.814], [7.266, 1.252, 23.101], [3.767, 6.502, 23.099], [5.491, 10.258, 20.531], [9.157, 2.228, 18.094], [7.066, 9.162, 19.83], [2.644, 2.549, 15.602], [6.319, 9.767, 13.501], [0.413, 8.824, 20.967], [1.319, 3.04, 16.738], [2.888, 3.814, 14.546], [7.967, 3.806, 14.278], [7.172, 1.341, 15.852], [6.813, 6.115, 14.461], [3.239, 6.614, 17.723], [3.135, 8.243, 16.42], [9.43, 6.668, 15.17], [0.474, 4.893, 17.334], [0.346, 0.185, 14.277], [5.714, 5.514, 18.776], [4.085, 2.468, 16.747], [10.062, 0.79, 20.049], [3.712, 2.079, 19.377], [8.703, 2.522, 15.999], [0.634, 8.739, 14.997], [2.017, 7.911, 18.777], [9.68, 4.294, 15.913], [7.939, 5.577, 15.584], [7.088, 9.992, 15.283], [8.848, 7.42, 19.399]]}, "structure_after_r2SCAN": {"cell_angstrom": [10.5, 10.5, 30.0], "elements": "O Si Si O O O Si O O O O Si O Si Si O Si Si O O O Si Si O O O O O O O O O Si O O O Si Si O O O Si O O O O Si O Si O Si O O O O Si O O Si Si O O Si Si O O Si O Si O O O Hf O O Hf O O Hf O O O Hf Hf Hf O O Hf O O Hf O O Hf O O O Hf O O O O O O Hf Hf O O O O O O O O O O O Hf Hf O O O O O O Hf Hf O O Hf O O Hf Hf Hf O O O O Hf O Hf Hf Hf O O Mo O O O O O O O Sn O O Sn Sn O O O Sn Sn O O O Mo Sn O", "tags": "11011110011110101111101110110111100101000000001100000110011111001001000012212211222112212211122211111112211121121222122111212212221122222111122111111111111111111111111111", "positions_angstrom": [[1.651, 2.672, 9.697], [1.775, 7.955, 9.468], [0.545, 3.571, 8.973], [0.837, 2.362, 12.175], [10.143, 4.283, 10.159], [8.482, 2.634, 11.957], [4.941, 2.517, 11.789], [4.433, 6.752, 5.386], [5.133, 9.379, 5.882], [8.954, 9.163, 10.759], [4.863, 5.481, 9.633], [8.693, 4.964, 10.482], [9.528, 0.983, 13.471], [8.955, 9.348, 7.022], [4.866, 10.332, 13.545], [5.259, 4.156, 5.442], [10.203, 8.473, 11.544], [9.918, 7.526, 14.225], [0.594, 9.533, 12.38], [5.355, 2.013, 10.28], [8.274, 5.121, 12.042], [8.358, 6.497, 8.276], [3.558, 9.888, 11.156], [6.022, 3.596, 12.337], [3.418, 3.103, 11.697], [4.256, 7.725, 7.823], [8.777, 6.447, 9.825], [7.962, 5.967, 17.218], [6.817, 6.023, 8.2], [4.948, 1.306, 12.877], [9.859, 7.302, 12.643], [9.025, 8.89, 14.461], [5.804, 0.586, 9.596], [9.848, 2.943, 7.998], [9.446, 10.3, 8.236], [4.52, 10.429, 15.178], [4.066, 5.213, 5.82], [2.132, 2.237, 11.181], [5.896, 3.523, 7.852], [5.955, 1.586, 5.926], [10.474, 4.151, 5.709], [6.244, 3.152, 6.306], [1.408, 8.662, 8.059], [2.59, 8.597, 5.818], [10.284, 9.016, 6.097], [8.441, 7.936, 7.596], [7.599, 3.78, 12.675], [9.852, 1.03, 10.582], [6.064, 0.06, 6.54], [7.864, 3.404, 6.12], [1.165, 8.214, 6.526], [2.559, 4.74, 5.372], [1.379, 4.453, 7.875], [7.396, 0.473, 9.729], [2.68, 0.73, 11.059], [1.242, 4.994, 6.324], [0.971, 6.608, 6.355], [2.442, 6.498, 9.296], [9.822, 1.74, 12.049], [8.917, -0.024, 9.784], [5.038, 10.007, 10.512], [7.376, 4.202, 9.847], [9.262, 3.897, 6.784], [3.867, 6.323, 8.613], [2.839, 8.782, 10.3], [5.434, 0.229, 8.04], [4.122, 8.143, 6.225], [0.506, 7.728, 10.385], [6.134, 4.733, 8.913], [9.126, 5.378, 7.426], [7.634, 10.082, 6.383], [3.843, 5.244, 7.419], [2.685, 7.121, 20.622], [5.906, 6.602, 22.736], [5.905, 9.325, 22.542], [4.817, 8.969, 16.897], [9.406, 6.601, 22.734], [7.658, 4.115, 24.497], [9.55, 4.652, 20.281], [5.025, -0.544, 18.62], [9.408, 9.324, 22.543], [0.655, 1.674, 24.547], [9.406, 2.822, 24.124], [9.191, 1.475, 20.299], [5.764, 3.209, 17.316], [4.155, 4.116, 24.497], [9.404, 1.35, 22.734], [2.207, 3.621, 20.447], [4.155, 6.924, 24.549], [7.655, 1.674, 24.552], [9.755, 8.444, 20.022], [10.784, 2.769, 20.654], [7.602, 3.54, 16.704], [9.407, 8.071, 24.126], [0.656, 6.923, 24.549], [0.657, 9.366, 24.5], [3.782, 9.468, 12.713], [1.596, 7.94, 16.87], [10.66, 8.773, 18.125], [4.095, 2.858, 20.534], [7.665, 0.251, 20.916], [4.44, 7.977, 20.705], [1.717, 5.855, 16.497], [0.655, 4.116, 24.497], [2.406, 2.821, 24.124], [7.129, 6.475, 18.99], [6.646, 8.733, 16.312], [8.038, 3.098, 20.32], [7.656, 9.364, 24.499], [4.399, 0.209, 20.964], [4.636, 4.551, 16.481], [9.408, 4.075, 22.54], [2.375, -0.631, 17.09], [2.407, 9.324, 22.542], [5.906, 4.076, 22.541], [5.906, 1.35, 22.737], [5.34, 7.17, 18.052], [5.906, 2.822, 24.124], [7.655, 5.486, 23.024], [10.274, 0.372, 16.095], [2.562, 4.31, 18.508], [0.916, 5.288, 20.895], [2.406, 1.35, 22.734], [2.164, 1.416, 19.216], [4.156, 1.674, 24.55], [4.156, 0.235, 23.025], [6.069, 3.645, 20.474], [7.656, 6.923, 24.551], [2.405, 4.075, 22.541], [2.406, 8.071, 24.125], [10.106, 4.19, 18.49], [3.71, 5.379, 20.873], [0.655, 5.486, 23.023], [5.907, 8.072, 24.126], [0.654, 0.235, 23.024], [2.405, 6.602, 22.733], [4.156, 9.365, 24.5], [5.971, 2.119, 19.041], [2.116, 0.523, 14.436], [0.797, 0.316, 18.124], [7.399, 5.416, 20.805], [7.655, 0.236, 23.026], [4.155, 5.486, 23.023], [5.821, 9.316, 20.457], [9.507, 1.461, 18.248], [7.459, 8.319, 19.743], [3.054, 1.462, 15.695], [6.334, 9.664, 13.417], [0.839, 7.9, 20.861], [1.672, 2.148, 16.709], [3.58, 2.75, 14.777], [7.902, 3.776, 14.261], [7.406, 1.122, 15.823], [6.838, 6.079, 14.851], [3.739, 5.924, 17.516], [3.539, 7.601, 16.224], [9.57, 6.182, 15.01], [1.003, 4.143, 17.148], [0.342, -0.29, 14.238], [5.921, 4.685, 18.787], [4.315, 1.669, 17.145], [10.504, -0.07, 20.073], [4.129, 1.205, 19.274], [9.061, 2.055, 16.34], [0.773, 8.185, 14.933], [2.515, 7.178, 18.621], [10.092, 3.652, 15.794], [8.068, 5.202, 15.572], [7.432, 9.88, 14.992], [9.233, 6.544, 19.479]]}, "run_times": ["melt and quench of 2 cells with the learned potential PET-MAD, 64 runs (170 atoms): 3,435 to 5,877 s each on 4 vCPUs (AMD EPYC, Intel Xeon).", "r²SCAN relaxation, 128 runs (170 atoms): 149 to 1,060 s each on 16 vCPUs (AMD EPYC, Intel Xeon).", "HSE06 single point, 3 runs (170 atoms): 478 to 799 s each on 16 vCPUs (AMD EPYC, Intel Xeon)."]}